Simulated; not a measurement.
{"formula": "MgNbPd4", "space_group": "C2/m", "property": "Bader charges", "method": {"name": "r²SCAN, with Bader's analysis of the density", "program": "our DFT code", "known_error": "In our tests on over 100 crystals, our DFT code's and VASP's mean charges of an element differed by 0.01 e in the median, and by about 0.3 e at most, in perchlorates, where our DFT code's match a calculation with all the electrons."}, "notes": ["Sites are numbered by element in the order of the structure's list, and are given only where an element's atoms differ by 0.05 e or more.", "A Bader charge is not an oxidation state: in a salt it's usually smaller, and in an alloy it also counts how the atoms share the space.", "Our own script averages the atoms' charges, and gives any maximum of the density on a bond between two like atoms of a non-metal or metalloid to those atoms.", "Electrons between the atoms, as in an electride, count as an atom's unless the density has a maximum there."], "structure": {"cell": {"a": 9.378, "b": 2.842, "c": 7.672, "beta": 114.26}, "sites": [["Mg", "2a", 0, 0, 0], ["Nb", "2c", 0, 0, 0.5], ["Pd", "4i", 0.3319, 0, 0.6667], ["Pd", "4i", 0.3373, 0, 0.1669]], "relaxed_in": "r²SCAN", "starting_structure": "a calculated one from the Alexandria database"}, "values": {"mean_charges_e": {"Mg": 1.59, "Nb": 1.26, "Pd": -0.71}, "charges_of_unlike_sites_e": {"Pd1": -0.67, "Pd2": -0.76}, "mean_basin_volumes_Å3": {"Mg": 5.5, "Nb": 13.5, "Pd": 18.6}}, "ground_state": {"method": "r²SCAN", "program": "our DFT code", "energy_above_hull_meV_per_atom": 79, "magnetic_order": "none"}, "run_times": {"this_property": ["Our DFT code, r²SCAN single point with Bader charges (6 atoms, 972 k-points): 19 s on 4 vCPUs (AMD EPYC)."]}}